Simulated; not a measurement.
{"formula": "FePdSb6", "space_group": "C2/m", "property": "Bader charges", "method": {"name": "r²SCAN, with Bader's analysis of the density", "program": "our DFT code", "known_error": "In our tests on over 100 crystals, our DFT code's and VASP's mean charges of an element differed by 0.01 e in the median, and by about 0.3 e at most, in perchlorates, where our DFT code's match a calculation with all the electrons."}, "notes": ["Sites are numbered by element in the order of the structure's list, and are given only where an element's atoms differ by 0.05 e or more.", "A Bader charge is not an oxidation state: in a salt it's usually smaller, and in an alloy it also counts how the atoms share the space.", "Our own script averages the atoms' charges, and gives any maximum of the density on a bond between two like atoms of a non-metal or metalloid to those atoms.", "Electrons between the atoms, as in an electride, count as an atom's unless the density has a maximum there.", "The values leave out spin–orbit coupling."], "caution": "The crystal's structure or ground state is in some doubt; see the notes after the results.", "structure": {"cell": {"a": 13.046, "b": 9.224, "c": 9.251, "beta": 134.79}, "sites": [["Fe", "4e", 0.25, 0.25, 0], ["Pd", "4f", 0.25, 0.25, 0.5], ["Sb", "4i", 0.1506, 0, 0.3021], ["Sb", "4i", 0.1738, 0, 0.0145], ["Sb", "8j", 0.0098, 0.3436, 0.8483], ["Sb", "8j", 0.1553, 0.1622, 0.6657]], "relaxed_in": "r²SCAN", "starting_structure": "a calculated one from the Materials Project"}, "values": {"mean_charges_e": {"Fe": -0.09, "Pd": -0.55, "Sb": 0.11}, "charges_of_unlike_sites_e": {"Sb1": 0.16, "Sb2": 0.06, "Sb3": 0.11, "Sb4": 0.1}, "mean_basin_volumes_Å3": {"Fe": 13.5, "Pd": 20.1, "Sb": 27.1}}, "ground_state": {"method": "r²SCAN", "program": "our DFT code", "energy_above_hull_meV_per_atom": 0, "magnetic_order": "none"}, "notes_on_the_results": {"notes": ["The remaining notes are on the crystal's structure and ground state.", "The ground state's bands, in r²SCAN, touch or overlap only slightly, and that functional can close a real gap."]}, "run_times": {"this_property": ["Our DFT code, r²SCAN single point with Bader charges (16 atoms, 105 k-points): 33 s on 16 vCPUs (Intel Xeon)."]}}